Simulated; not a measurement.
{"material": "amorphous Ge₃₃Te₃₉Se₂₈", "nominal_atomic_percent": {"Ge": 33.0, "Se": 28.0, "Te": 39.0}, "how_its_cells_were_made": "A learned potential (a NEP) cooled 6 melts of about 100 atoms (starting temperature 1200 K) at 0.7 K/ps, under 0.3 GPa, and another, PET-MAD, annealed them. VASP, in r²SCAN+rVV10 without spin, then relaxed each glass's atoms and volume at 0 K. The melts were cooled under a load, which was chosen to bring six trial glasses near their measured densities. So fast a quench leaves more disorder than a real glass has, and the composition may really crystallise or unmix.", "cell": "Number 2 of 6. One cell's values scatter about the glass's.", "atoms_in_the_cell": {"Ge": 33, "Se": 28, "Te": 39}, "structure": {"method": "A learned potential's quench, last relaxed in r²SCAN+rVV10 by our DFT code.", "cubic_cell_side_angstrom": 14.763, "positions_angstrom": {"Ge": [[11.9, 9.69, 11.7], [1.52, 0.77, 9.25], [10.52, 6.7, 13.6], [10.21, 13.44, 5.37], [3.14, 11.6, 12.03], [14.34, 8.38, 4.98], [13.67, 0.66, 6.47], [0.49, 0.34, 3.24], [8.43, 6.13, 10.3], [5.88, 13.48, 5.33], [10.4, 2.27, 5.36], [8.03, 13.22, 6.64], [11.95, 4.78, 12.96], [12.24, 1.95, 1.6], [9.97, 11.73, 9.38], [12.49, 13.31, 10.34], [13.19, 3.03, 9.95], [5.2, 6.66, 2.73], [13.79, 4.63, 5.1], [3.54, 6.93, 0.9], [4.6, 3.34, 0.93], [8.87, 0.7, 14.75], [1.7, 10.32, 7.96], [6.53, 1.89, 6.66], [0.49, 8.87, 10.39], [3.66, 7.96, 11.97], [5.41, 5.82, 9.2], [7.53, 10.86, 3.47], [3.86, 14.67, 14.01], [0.14, 2.71, 6.16], [7.7, 7.21, 2.14], [9.21, 3.27, 8.85], [1.39, 7.26, 3.71]], "Se": [[12.98, 11.7, 12.26], [13.27, 14.38, 4.39], [12.97, 8.33, 10.04], [10.49, 5.39, 9.49], [4.73, 8.22, 14.07], [1.34, 8.25, 12.51], [0.21, 13.97, 7.78], [8.75, 13.44, 1.19], [10.0, 13.75, 10.63], [1.79, 8.02, 8.59], [9.72, 0.65, 3.82], [8.08, 11.26, 8.03], [4.42, 5.13, 7.15], [5.75, 12.4, 3.21], [6.16, 0.96, 4.54], [4.12, 1.04, 1.35], [6.98, 4.12, 10.07], [1.57, 14.0, 13.8], [11.87, 8.65, 13.84], [0.5, 5.06, 3.28], [1.57, 8.17, 1.49], [12.06, 11.88, 8.36], [3.88, 5.75, 11.04], [9.75, 11.52, 3.92], [9.67, 9.89, 10.9], [14.69, 1.65, 1.36], [0.8, 11.2, 10.0], [11.71, 3.85, 4.07]], "Te": [[1.55, 2.71, 12.23], [12.54, 12.76, 1.55], [8.14, 7.09, 12.66], [7.5, 12.87, 12.27], [12.8, 4.5, 0.63], [2.18, 13.09, 2.97], [5.04, 4.14, 3.38], [10.52, 12.31, 14.48], [12.31, 8.79, 3.47], [0.28, 10.75, 5.84], [4.31, 2.67, 7.81], [11.33, 0.77, 13.69], [3.45, 13.65, 6.34], [4.9, 9.9, 10.82], [10.05, 5.88, 1.28], [7.4, 0.27, 8.44], [4.15, 11.46, 7.98], [8.13, 2.54, 1.62], [8.69, 7.42, 4.57], [2.57, 4.69, 0.0], [5.17, 12.37, 13.91], [3.88, 13.43, 10.12], [14.12, 5.0, 11.57], [7.09, 7.73, 8.77], [13.4, 6.62, 6.68], [0.84, 3.5, 8.5], [11.32, 1.19, 7.57], [6.78, 3.89, 14.37], [8.33, 3.83, 6.24], [6.79, 9.19, 5.34], [13.78, 10.35, 1.73], [4.04, 1.37, 11.87], [10.47, 2.87, 12.04], [7.3, 0.82, 12.66], [1.74, 11.94, 0.52], [7.68, 9.65, 1.19], [3.8, 7.81, 4.67], [14.4, 0.79, 11.27], [2.11, 1.78, 4.74]]}}, "density": {"method": "The volume that VASP's r²SCAN+rVV10 gave after the learned potential's quench.", "known_error": "It was about 4% under the measured density in 32 chalcogenide glasses and films.", "g_per_cm3": 4.95}, "thermal_conductivity": {"method": "Calculated by the harmonic theory of Allen and Feldman, in r²SCAN+rVV10 without spin, by our plane-wave PAW DFT code. That relaxed the cell's atoms again at its volume, to 0.003 eV/Å, and found its force constants by perturbation theory, at 300 eV and Γ. They were interpolated to 4×4×4 wavevectors, with the long-ranged forces of the Born charges. A mode's diffusivity sums its couplings to the others by the heat flux, and we gave that sum's delta function a Gaussian's standard deviation of 0.34 meV, which is four spacings of the lower half of the modes. The modes have Bose–Einstein statistics, and the structure is frozen at every temperature. Anharmonicity, the long free paths of sound waves, any electrons' heat and a film's interfaces are left out.", "known_error": "It usually reads low, and it failed its check on changes. For about 35 chalcogenide glasses and films at room temperature, it gave a median of about 0.75 of the measured value, and 0.6 to 1.15 for eight in ten. Most bulk selenides read about 0.7, as did Ge₂Sb₂Te₅, the best-measured film, while one laboratory's films and two Te-rich glasses mostly read high. It followed the changes among bulk Ge–Ga–Se glasses, but among like tellurides it did worse than assuming none. Other temperatures are unchecked, and many such glasses soften or crystallise below 600 K.", "at_300_k_w_per_m_k": 0.138, "along_x_y_and_z_at_300_k_w_per_m_k": [0.138, 0.147, 0.13], "by_temperature_w_per_m_k": {"100 K": 0.128, "150 K": 0.134, "200 K": 0.136, "250 K": 0.137, "300 K": 0.138, "400 K": 0.139, "500 K": 0.139, "600 K": 0.139}}, "dielectric_response": {"method": "Perturbation theory in r²SCAN+rVV10 by our DFT code, on one shifted k-point, with the ions' part from the harmonic modes at Γ. One soft mode can dominate that part in a cell.", "known_error": "These weren't checked against measurements, and defect levels in a quenched cell's gap can inflate them. In 99 chalcogenide cells the electronic constant was a median 6% above that of a method in VASP, and the static one 9%. In this cell, the program warned that the k-points may be too few for this response.", "electronic_dielectric_constant": 11.0, "static_dielectric_constant": 19.5, "mean_born_charges_e": {"Ge": 2.13, "Se": -1.67, "Te": -0.61}}, "run_times": ["r²SCAN+rVV10 relaxation, perturbation theory with a field and Allen–Feldman sums in our DFT code (100 atoms): 1,247 s on 16 vCPUs (AMD EPYC)."]}